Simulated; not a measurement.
{"material": "amorphous B₁O₀.₉₁N₀.₃₉ on 4H-SiC", "family": "amorphous insulators on GaN and silicon carbide", "design": {"channel": "4H-SiC", "host": "B", "guest": null, "share": 0.4, "nitrogen": 0.3}, "what": "one periodic stack of amorphous B₁O₀.₉₁N₀.₃₉ and 4H-SiC(0001), with two interfaces", "formula": "B58C120H24N26O60Si120", "method": "Quenched from the melt with the learned potential PET-MAD, and partly relaxed in r²SCAN with the channel's inner planes held. The barriers use this stack's line-up, HSE06 edges for the channel, and dielectric-dependent PBE0 edges for the vibrating glass. The channel is two mirrored halves, whose backs are capped with hydrogen and face each other across a gap.", "check_against_measurements": {"summary": "Barriers for holes were compared with 18 photoemission values from three groups, mostly of simple oxides on GaN. A change of insulator within one group's values was 0.63 eV off, against 1.03 eV for predicting no change, but among the metal oxides alone it was hardly better than predicting no change. Barriers for electrons failed the same check (1.6 eV off, no better than no change), and oxynitrides, the interface's own dipole and the other properties are unchecked.", "properties": {"barrier for holes": {"bar": "missed, with an error in a change of 0.63 eV, where 0.5 was allowed and predicting no change gives 1.03", "least_change_taken_as_resolved": "0.65 eV"}}, "failed": {"barrier for electrons": "an error in a change of 1.63 eV, against a bar of 0.50 and 1.60 for predicting no change"}}, "known_limit": "Against 12 measured cases on GaN and SiC, ten of this method's conduction edges were within about 0.8 eV, as often high as low. MgO's was about 3 eV too low, and that of an oxide of Al and Ti 1.5 eV too high. So a change in the barrier for electrons between insulators was no better than predicting none.", "caveats": ["By our own rule, a cell is partly crystallised if its cations' strongest Bragg peak is over half a perfect crystal's. Glassy ones have 0.15 to 0.4 of it, and some lie between.", "The hybrid's gaps of these glasses can miss those of real films by about 2 eV either way. Silica's is 9.9 eV against a measured 8.9 (Afanas'ev and Stesmans, 2000), and MgO's barriers on GaN are 2.3 eV for holes and 0.1 for electrons, against a measured 1.2 and 2.8 (Supardan and colleagues, 2019)."], "quench_ps": 13.8, "partly_crystallised": false, "strongest_bragg_peak_of_the_cations": 0.146, "barriers_ev": {"electrons": 3.828, "holes": 1.146}, "r2scan_gap_at_one_k_point_ev": 0.334, "largest_force_left_ev_angstrom": 0.071, "structure_from_learned_potential": {"lattice_angstrom": [[9.228, 5.328, 0.0], [-9.228, 5.328, 0.0], [0.0, 0.0, 46.421]], "sites_fractional": [["Si", 0.992, 0.5035, 0.5929], ["Si", 0.1715, 0.8436, 0.5896], ["Si", 0.0015, 0.9955, 0.5891], ["Si", 0.1651, 0.3291, 0.5938], ["Si", 0.3323, 0.664, 0.5908], ["Si", 0.3367, 0.1762, 0.5883], ["Si", 0.4997, 0.5051, 0.59], ["Si", 0.6692, 0.8384, 0.5892], ["Si", 0.4918, 0.9977, 0.5887], ["Si", 0.6593, 0.3314, 0.5884], ["Si", 0.8334, 0.6643, 0.59], ["Si", 0.8264, 0.1593, 0.5918], ["C", 0.1654, 0.6685, 0.5792], ["C", 0.3339, 0.0069, 0.5749], ["C", 0.1649, 0.1671, 0.5772], ["C", 0.3289, 0.4964, 0.5774], ["C", 0.4984, 0.833, 0.5767], ["C", 0.5004, 0.3404, 0.5751], ["C", 0.6684, 0.6702, 0.5774], ["C", 0.8369, 0.0019, 0.5765], ["C", 0.6636, 0.1645, 0.5773], ["C", 0.829, 0.4972, 0.5764], ["C", 0.9995, 0.8299, 0.576], ["C", 0.9972, 0.3339, 0.5814], ["Si", 0.1662, 0.6666, 0.5369], ["Si", 0.3333, 0.0012, 0.5352], ["Si", 0.1664, 0.1672, 0.5362], ["Si", 0.3319, 0.4985, 0.5365], ["Si", 0.4994, 0.833, 0.536], ["Si", 0.5, 0.335, 0.5352], ["Si", 0.667, 0.6672, 0.5361], ["Si", 0.8342, 0.0006, 0.5359], ["Si", 0.6663, 0.1661, 0.5361], ["Si", 0.8328, 0.4995, 0.5359], ["Si", 0.9999, 0.8325, 0.5357], ["Si", 0.9998, 0.3336, 0.5376], ["C", 0.1667, 0.5, 0.5227], ["C", 0.3333, 0.8333, 0.5227], ["C", 0.1667, 1.0, 0.5227], ["C", 0.3333, 0.3333, 0.5227], ["C", 0.5, 0.6667, 0.5227], ["C", 0.5, 0.1667, 0.5227], ["C", 0.6667, 0.5, 0.5227], ["C", 0.8333, 0.8333, 0.5227], ["C", 0.6667, 1.0, 0.5227], ["C", 0.8333, 0.3333, 0.5227], ["C", 0.0, 0.6667, 0.5227], ["C", 0.0, 0.1667, 0.5227], ["Si", 0.1667, 0.5, 0.4819], ["Si", 0.3333, 0.8333, 0.4819], ["Si", 0.1667, 1.0, 0.4819], ["Si", 0.3333, 0.3333, 0.4819], ["Si", 0.5, 0.6667, 0.4819], ["Si", 0.5, 0.1667, 0.4819], ["Si", 0.6667, 0.5, 0.4819], ["Si", 0.8333, 0.8333, 0.4819], ["Si", 0.6667, 1.0, 0.4819], ["Si", 0.8333, 0.3333, 0.4819], ["Si", 0.0, 0.6667, 0.4819], ["Si", 0.0, 0.1667, 0.4819], ["C", 0.1667, 0.6667, 0.4683], ["C", 0.3333, 0.0, 0.4683], ["C", 0.1667, 0.1667, 0.4683], ["C", 0.3333, 0.5, 0.4683], ["C", 0.5, 0.8333, 0.4683], ["C", 0.5, 0.3333, 0.4683], ["C", 0.6667, 0.6667, 0.4683], ["C", 0.8333, 0.0, 0.4683], ["C", 0.6667, 0.1667, 0.4683], ["C", 0.8333, 0.5, 0.4683], ["C", 0.0, 0.8333, 0.4683], ["C", 0.0, 0.3333, 0.4683], ["Si", 0.1667, 0.6667, 0.4276], ["Si", 0.3333, 0.0, 0.4276], ["Si", 0.1667, 0.1667, 0.4276], ["Si", 0.3333, 0.5, 0.4276], ["Si", 0.5, 0.8333, 0.4276], ["Si", 0.5, 0.3333, 0.4276], ["Si", 0.6667, 0.6667, 0.4276], ["Si", 0.8333, 0.0, 0.4276], ["Si", 0.6667, 0.1667, 0.4276], ["Si", 0.8333, 0.5, 0.4276], ["Si", 0.0, 0.8333, 0.4276], ["Si", 0.0, 0.3333, 0.4276], ["C", 1.0, 0.5, 0.4142], ["C", 0.1667, 0.8333, 0.4142], ["C", 0.0, 0.0, 0.4142], ["C", 0.1667, 0.3333, 0.4142], ["C", 0.3333, 0.6667, 0.4142], ["C", 0.3333, 0.1667, 0.4142], ["C", 0.5, 0.5, 0.4142], ["C", 0.6667, 0.8333, 0.4142], ["C", 0.5, 1.0, 0.4142], ["C", 0.6667, 0.3333, 0.4142], ["C", 0.8333, 0.6667, 0.4142], ["C", 0.8333, 0.1667, 0.4142], ["Si", 1.0, 0.5, 0.3734], ["Si", 0.1667, 0.8333, 0.3734], ["Si", 0.0, 0.0, 0.3734], ["Si", 0.1667, 0.3333, 0.3734], ["Si", 0.3333, 0.6667, 0.3734], ["Si", 0.3333, 0.1667, 0.3734], ["Si", 0.5, 0.5, 0.3734], ["Si", 0.6667, 0.8333, 0.3734], ["Si", 0.5, 1.0, 0.3734], ["Si", 0.6667, 0.3333, 0.3734], ["Si", 0.8333, 0.6667, 0.3734], ["Si", 0.8333, 0.1667, 0.3734], ["C", 0.1667, 0.6667, 0.3598], ["C", 0.3333, 0.0, 0.3598], ["C", 0.1667, 0.1667, 0.3598], ["C", 0.3333, 0.5, 0.3598], ["C", 0.5, 0.8333, 0.3598], ["C", 0.5, 0.3333, 0.3598], ["C", 0.6667, 0.6667, 0.3598], ["C", 0.8333, 0.0, 0.3598], ["C", 0.6667, 0.1667, 0.3598], ["C", 0.8333, 0.5, 0.3598], ["C", 0.0, 0.8333, 0.3598], ["C", 0.0, 0.3333, 0.3598], ["H", 0.1667, 0.6667, 0.3367], ["H", 0.3333, 0.0, 0.3367], ["H", 0.1667, 0.1667, 0.3367], ["H", 0.3333, 0.5, 0.3367], ["H", 0.5, 0.8333, 0.3367], ["H", 0.5, 0.3333, 0.3367], ["H", 0.6667, 0.6667, 0.3367], ["H", 0.8333, 0.0, 0.3367], ["H", 0.6667, 0.1667, 0.3367], ["H", 0.8333, 0.5, 0.3367], ["H", 0.0, 0.8333, 0.3367], ["H", 0.0, 0.3333, 0.3367], ["Si", 0.9993, 0.4973, 0.0005], ["Si", 0.1636, 0.8312, 0.0075], ["Si", 0.0016, 0.0052, 0.998], ["Si", 0.166, 0.3373, 0.0003], ["Si", 0.334, 0.6656, 0.0002], ["Si", 0.3366, 0.1671, 1.0], ["Si", 0.5027, 0.5105, 0.0001], ["Si", 0.6704, 0.8326, 0.0011], ["Si", 0.495, 0.9994, 0.0003], ["Si", 0.6755, 0.3323, 0.9993], ["Si", 0.819, 0.653, 0.9992], ["Si", 0.8213, 0.1561, 0.0005], ["C", 0.1665, 0.6656, 0.0143], ["C", 0.3302, 0.9989, 0.015], ["C", 0.1694, 0.1695, 0.0119], ["C", 0.3321, 0.5004, 0.0145], ["C", 0.4995, 0.8339, 0.0122], ["C", 0.5046, 0.337, 0.0112], ["C", 0.6674, 0.6685, 0.0158], ["C", 0.8363, 0.0004, 0.0141], ["C", 0.6606, 0.1634, 0.0145], ["C", 0.8365, 0.4996, 0.0138], ["C", 0.9945, 0.831, 0.0104], ["C", 0.994, 0.3281, 0.0132], ["Si", 0.1667, 0.6659, 0.0553], ["Si", 0.3335, 0.0004, 0.0555], ["Si", 0.1671, 0.1679, 0.0537], ["Si", 0.3335, 0.5002, 0.0546], ["Si", 0.5001, 0.8332, 0.0539], ["Si", 0.5013, 0.3346, 0.0533], ["Si", 0.6667, 0.6667, 0.055], ["Si", 0.8345, 0.0006, 0.0543], ["Si", 0.6658, 0.1664, 0.0546], ["Si", 0.8335, 0.4995, 0.0543], ["Si", 0.9977, 0.833, 0.0541], ["Si", 0.9983, 0.3319, 0.0541], ["C", 0.1667, 0.5, 0.0677], ["C", 0.3333, 0.8333, 0.0677], ["C", 0.1667, 1.0, 0.0677], ["C", 0.3333, 0.3333, 0.0677], ["C", 0.5, 0.6667, 0.0677], ["C", 0.5, 0.1667, 0.0677], ["C", 0.6667, 0.5, 0.0677], ["C", 0.8333, 0.8333, 0.0677], ["C", 0.6667, 1.0, 0.0677], ["C", 0.8333, 0.3333, 0.0677], ["C", 0.0, 0.6667, 0.0677], ["C", 0.0, 0.1667, 0.0677], ["Si", 0.1667, 0.5, 0.1085], ["Si", 0.3333, 0.8333, 0.1085], ["Si", 0.1667, 1.0, 0.1085], ["Si", 0.3333, 0.3333, 0.1085], ["Si", 0.5, 0.6667, 0.1085], ["Si", 0.5, 0.1667, 0.1085], ["Si", 0.6667, 0.5, 0.1085], ["Si", 0.8333, 0.8333, 0.1085], ["Si", 0.6667, 1.0, 0.1085], ["Si", 0.8333, 0.3333, 0.1085], ["Si", 0.0, 0.6667, 0.1085], ["Si", 0.0, 0.1667, 0.1085], ["C", 0.1667, 0.6667, 0.1221], ["C", 0.3333, 0.0, 0.1221], ["C", 0.1667, 0.1667, 0.1221], ["C", 0.3333, 0.5, 0.1221], ["C", 0.5, 0.8333, 0.1221], ["C", 0.5, 0.3333, 0.1221], ["C", 0.6667, 0.6667, 0.1221], ["C", 0.8333, 0.0, 0.1221], ["C", 0.6667, 0.1667, 0.1221], ["C", 0.8333, 0.5, 0.1221], ["C", 0.0, 0.8333, 0.1221], ["C", 0.0, 0.3333, 0.1221], ["Si", 0.1667, 0.6667, 0.1627], ["Si", 0.3333, 0.0, 0.1627], ["Si", 0.1667, 0.1667, 0.1627], ["Si", 0.3333, 0.5, 0.1627], ["Si", 0.5, 0.8333, 0.1627], ["Si", 0.5, 0.3333, 0.1627], ["Si", 0.6667, 0.6667, 0.1627], ["Si", 0.8333, 0.0, 0.1627], ["Si", 0.6667, 0.1667, 0.1627], ["Si", 0.8333, 0.5, 0.1627], ["Si", 0.0, 0.8333, 0.1627], ["Si", 0.0, 0.3333, 0.1627], ["C", 1.0, 0.5, 0.1762], ["C", 0.1667, 0.8333, 0.1762], ["C", 0.0, 0.0, 0.1762], ["C", 0.1667, 0.3333, 0.1762], ["C", 0.3333, 0.6667, 0.1762], ["C", 0.3333, 0.1667, 0.1762], ["C", 0.5, 0.5, 0.1762], ["C", 0.6667, 0.8333, 0.1762], ["C", 0.5, 1.0, 0.1762], ["C", 0.6667, 0.3333, 0.1762], ["C", 0.8333, 0.6667, 0.1762], ["C", 0.8333, 0.1667, 0.1762], ["Si", 1.0, 0.5, 0.217], ["Si", 0.1667, 0.8333, 0.217], ["Si", 0.0, 0.0, 0.217], ["Si", 0.1667, 0.3333, 0.217], ["Si", 0.3333, 0.6667, 0.217], ["Si", 0.3333, 0.1667, 0.217], ["Si", 0.5, 0.5, 0.217], ["Si", 0.6667, 0.8333, 0.217], ["Si", 0.5, 1.0, 0.217], ["Si", 0.6667, 0.3333, 0.217], ["Si", 0.8333, 0.6667, 0.217], ["Si", 0.8333, 0.1667, 0.217], ["C", 0.1667, 0.6667, 0.2305], ["C", 0.3333, 0.0, 0.2305], ["C", 0.1667, 0.1667, 0.2305], ["C", 0.3333, 0.5, 0.2305], ["C", 0.5, 0.8333, 0.2305], ["C", 0.5, 0.3333, 0.2305], ["C", 0.6667, 0.6667, 0.2305], ["C", 0.8333, 0.0, 0.2305], ["C", 0.6667, 0.1667, 0.2305], ["C", 0.8333, 0.5, 0.2305], ["C", 0.0, 0.8333, 0.2305], ["C", 0.0, 0.3333, 0.2305], ["H", 0.1667, 0.6667, 0.2536], ["H", 0.3333, 0.0, 0.2536], ["H", 0.1667, 0.1667, 0.2536], ["H", 0.3333, 0.5, 0.2536], ["H", 0.5, 0.8333, 0.2536], ["H", 0.5, 0.3333, 0.2536], ["H", 0.6667, 0.6667, 0.2536], ["H", 0.8333, 0.0, 0.2536], ["H", 0.6667, 0.1667, 0.2536], ["H", 0.8333, 0.5, 0.2536], ["H", 0.0, 0.8333, 0.2536], ["H", 0.0, 0.3333, 0.2536], ["B", 0.0075, 0.5533, 0.8596], ["N", 0.7988, 0.5936, 0.766], ["O", 0.1684, 0.3771, 0.9654], ["O", 0.7646, 0.9795, 0.7518], ["B", 0.3246, 0.8272, 0.7434], ["B", 0.0847, 0.9179, 0.6389], ["O", 0.3734, 0.2752, 0.915], ["N", 0.6661, 0.6363, 0.8081], ["B", 0.5843, 0.8193, 0.8339], ["O", 0.6433, 0.6643, 0.9236], ["B", 0.5201, 0.5224, 0.8103], ["O", 0.9025, 0.5869, 0.8646], ["B", 0.1674, 0.5062, 0.9627], ["O", 0.4798, 0.3869, 0.7999], ["O", 0.011, 0.3475, 0.6658], ["O", 0.7378, 0.2126, 0.9193], ["B", 0.9521, 0.6636, 0.7611], ["O", 0.6749, 0.4177, 0.7105], ["O", 0.8789, 0.9839, 0.6963], ["N", 0.6932, 0.8319, 0.9648], ["B", 0.8731, 0.5603, 0.6409], ["B", 0.4083, 0.0763, 0.9508], ["B", 0.8591, 0.1174, 0.7594], ["B", 0.5624, 0.2931, 0.8602], ["B", 0.4234, 0.0274, 0.7298], ["O", 0.3405, 0.949, 0.81], ["O", 0.2835, 0.7495, 0.6696], ["N", 0.6838, 0.5924, 0.8781], ["O", 0.0208, 0.0258, 0.963], ["O", 0.0088, 0.186, 0.7578], ["O", 0.5136, 0.5608, 0.9668], ["O", 0.4038, 0.5292, 0.8222], ["N", 0.4826, 0.1628, 0.7152], ["N", 0.3908, 0.9658, 0.7589], ["O", 0.5065, 0.5272, 0.6261], ["B", 0.455, 0.145, 0.6839], ["O", 0.2121, 0.5803, 0.8174], ["O", 0.4167, 0.0787, 0.9216], ["B", 0.0988, 0.3212, 0.7707], ["O", 0.2939, 0.6376, 0.9654], ["B", 0.3348, 0.5004, 0.7432], ["O", 0.8594, 0.372, 0.6989], ["N", 0.1927, 0.8896, 0.6262], ["N", 0.0226, 0.3626, 0.7922], ["N", 0.4699, 0.6695, 0.6677], ["O", 0.0994, 0.8725, 0.8254], ["B", 0.3628, 0.7017, 0.6558], ["N", 0.3903, 0.5755, 0.7174], ["N", 0.3675, 0.889, 0.7149], ["B", 0.7821, 0.4383, 0.6917], ["B", 0.1334, 0.0397, 0.6825], ["B", 0.4768, 0.2896, 0.7807], ["O", 0.6412, 0.7881, 0.7059], ["O", 0.2467, 0.4195, 0.6782], ["N", 0.7184, 0.3355, 0.9626], ["O", 0.2373, 0.6861, 0.7497], ["O", 0.1084, 0.032, 0.7115], ["B", 0.0792, 0.4566, 0.8169], ["O", 0.3752, 0.7717, 0.8894], ["B", 0.7051, 0.7248, 0.8658], ["B", 0.5822, 0.3051, 0.7283], ["N", 0.7732, 0.1159, 0.9644], ["B", 0.3383, 0.9634, 0.6391], ["N", 0.1192, 0.502, 0.7098], ["N", 0.9577, 0.2688, 0.8875], ["O", 0.6922, 0.9693, 0.6686], ["B", 0.7452, 0.2217, 0.9489], ["O", 0.82, 0.5298, 0.6684], ["B", 0.7567, 0.529, 0.8624], ["B", 0.7616, 0.9738, 0.9516], ["B", 0.7346, 0.9097, 0.6898], ["O", 0.4445, 0.7715, 0.8254], ["O", 0.9604, 0.5134, 0.6279], ["B", 0.7238, 0.9849, 0.6398], ["O", 0.9011, 0.8689, 0.7384], ["N", 0.7629, 0.607, 0.9644], ["O", 0.7941, 0.1933, 0.7683], ["B", 0.4156, 0.1813, 0.9036], ["B", 0.116, 0.5951, 0.7332], ["N", 0.5908, 0.3328, 0.7591], ["B", 0.9101, 0.308, 0.8611], ["B", 0.7337, 0.4407, 0.7708], ["N", 0.5952, 0.7742, 0.8652], ["O", 0.2141, 0.1693, 0.6691], ["O", 0.3683, 0.151, 0.785], ["O", 0.6784, 0.8584, 0.6245], ["B", 0.3372, 0.8766, 0.6855], ["O", 0.694, 0.4665, 0.9206], ["N", 0.174, 0.3026, 0.6316], ["O", 0.1353, 0.6323, 0.8743], ["B", 0.8077, 0.2202, 0.895], ["B", 0.776, 0.8577, 0.7497], ["B", 0.4836, 0.7661, 0.8797], ["O", 0.8488, 0.0019, 0.9276], ["N", 0.3576, 0.2097, 0.6254], ["B", 0.873, 0.3164, 0.7837], ["B", 0.7178, 0.6566, 0.7783], ["B", 0.6541, 0.6697, 0.9539], ["O", 0.3437, 0.142, 0.9653], ["O", 0.6297, 0.3217, 0.6235], ["B", 0.7304, 0.4724, 0.9492], ["N", 0.0981, 0.1707, 0.9177], ["O", 0.0105, 0.9738, 0.6244], ["B", 0.7748, 0.7979, 0.819], ["B", 0.9956, 0.4076, 0.6911], ["O", 0.7935, 0.1185, 0.6267], ["O", 0.2765, 0.8764, 0.8573], ["O", 0.993, 0.5973, 0.7399], ["O", 0.0366, 0.5045, 0.9654], ["B", 0.502, 0.2679, 0.6383], ["N", 0.4585, 0.1944, 0.8746], ["B", 0.2369, 0.9001, 0.8302], ["N", 0.2447, 0.4107, 0.7615], ["O", 0.7606, 0.2293, 0.8671], ["B", 0.4562, 0.607, 0.6392], ["O", 0.5156, 0.2669, 0.6674], ["O", 0.7009, 0.8838, 0.8175], ["N", 0.3536, 0.6494, 0.6268], ["O", 0.8147, 0.4026, 0.7882], ["O", 0.6723, 0.7333, 0.7616], ["N", 0.9868, 0.4297, 0.8421], ["O", 0.0521, 0.7751, 0.7779], ["B", 0.3546, 0.6243, 0.8208], ["B", 0.2493, 0.273, 0.9106], ["O", 0.466, 0.0035, 0.9654], ["B", 0.0156, 0.8343, 0.8009], ["O", 0.8183, 0.7955, 0.8482], ["B", 0.3658, 0.0216, 0.7845], ["B", 0.6697, 0.572, 0.9086], ["B", 0.2486, 0.4984, 0.7013], ["B", 0.2463, 0.2242, 0.6415], ["B", 0.2547, 0.7627, 0.8726], ["B", 0.5068, 0.6768, 0.6979], ["B", 0.9922, 0.0638, 0.9359], ["B", 0.9625, 0.9608, 0.7161], ["O", 0.8416, 0.6528, 0.6254], ["O", 0.0699, 0.9103, 0.6681], ["O", 0.8971, 0.8502, 0.7994], ["N", 0.3683, 0.0047, 0.67], ["O", 0.4598, 0.9865, 0.624], ["O", 0.2272, 0.3694, 0.8934], ["B", 0.0807, 0.2695, 0.8985], ["O", 0.6729, 0.401, 0.8472], ["B", 0.1382, 0.3568, 0.658]]}, "structure_after_r2scan": {"lattice_angstrom": [[9.228, 5.328, 0.0], [-9.228, 5.328, 0.0], [0.0, 0.0, 46.421]], "sites_fractional": [["Si", 0.9936, 0.5027, 0.5927], ["Si", 0.1724, 0.843, 0.5895], ["Si", 0.002, 0.9951, 0.589], ["Si", 0.1673, 0.3283, 0.5933], ["Si", 0.3335, 0.6628, 0.5909], ["Si", 0.339, 0.1752, 0.5881], ["Si", 0.5015, 0.505, 0.59], ["Si", 0.6704, 0.8385, 0.5893], ["Si", 0.4928, 0.9966, 0.5888], ["Si", 0.6609, 0.3313, 0.5885], ["Si", 0.8353, 0.6645, 0.59], ["Si", 0.8275, 0.1594, 0.5917], ["C", 0.1665, 0.668, 0.5789], ["C", 0.3354, 0.0059, 0.5746], ["C", 0.1663, 0.1658, 0.5768], ["C", 0.3307, 0.496, 0.577], ["C", 0.4995, 0.8325, 0.5766], ["C", 0.5022, 0.3405, 0.5749], ["C", 0.67, 0.6702, 0.5774], ["C", 0.8379, 0.0018, 0.5762], ["C", 0.6644, 0.1643, 0.5772], ["C", 0.8301, 0.4969, 0.5762], ["C", 0.0003, 0.8298, 0.5757], ["C", 0.9985, 0.3334, 0.5811], ["Si", 0.1664, 0.6666, 0.537], ["Si", 0.3336, 0.0011, 0.5352], ["Si", 0.1667, 0.1668, 0.5362], ["Si", 0.3324, 0.4985, 0.5365], ["Si", 0.4997, 0.833, 0.5361], ["Si", 0.5004, 0.3351, 0.5353], ["Si", 0.6674, 0.6672, 0.5363], ["Si", 0.8344, 0.0005, 0.5359], ["Si", 0.6663, 0.166, 0.5363], ["Si", 0.8328, 0.4994, 0.536], ["Si", 1.0, 0.8323, 0.5357], ["Si", 1.0, 0.3335, 0.5377], ["C", 0.1667, 0.5, 0.5227], ["C", 0.3333, 0.8333, 0.5227], ["C", 0.1667, 1.0, 0.5227], ["C", 0.3333, 0.3333, 0.5227], ["C", 0.5, 0.6667, 0.5227], ["C", 0.5, 0.1667, 0.5227], ["C", 0.6667, 0.5, 0.5227], ["C", 0.8333, 0.8333, 0.5227], ["C", 0.6667, 1.0, 0.5227], ["C", 0.8333, 0.3333, 0.5227], ["C", 0.0, 0.6667, 0.5227], ["C", 0.0, 0.1667, 0.5227], ["Si", 0.1667, 0.5, 0.4819], ["Si", 0.3333, 0.8333, 0.4819], ["Si", 0.1667, 1.0, 0.4819], ["Si", 0.3333, 0.3333, 0.4819], ["Si", 0.5, 0.6667, 0.4819], ["Si", 0.5, 0.1667, 0.4819], ["Si", 0.6667, 0.5, 0.4819], ["Si", 0.8333, 0.8333, 0.4819], ["Si", 0.6667, 1.0, 0.4819], ["Si", 0.8333, 0.3333, 0.4819], ["Si", 0.0, 0.6667, 0.4819], ["Si", 0.0, 0.1667, 0.4819], ["C", 0.1667, 0.6667, 0.4683], ["C", 0.3333, 0.0, 0.4683], ["C", 0.1667, 0.1667, 0.4683], ["C", 0.3333, 0.5, 0.4683], ["C", 0.5, 0.8333, 0.4683], ["C", 0.5, 0.3333, 0.4683], ["C", 0.6667, 0.6667, 0.4683], ["C", 0.8333, 0.0, 0.4683], ["C", 0.6667, 0.1667, 0.4683], ["C", 0.8333, 0.5, 0.4683], ["C", 0.0, 0.8333, 0.4683], ["C", 0.0, 0.3333, 0.4683], ["Si", 0.1667, 0.6667, 0.4276], ["Si", 0.3333, 0.0, 0.4276], ["Si", 0.1667, 0.1667, 0.4276], ["Si", 0.3333, 0.5, 0.4276], ["Si", 0.5, 0.8333, 0.4276], ["Si", 0.5, 0.3333, 0.4276], ["Si", 0.6667, 0.6667, 0.4276], ["Si", 0.8333, 0.0, 0.4276], ["Si", 0.6667, 0.1667, 0.4276], ["Si", 0.8333, 0.5, 0.4276], ["Si", 0.0, 0.8333, 0.4276], ["Si", 0.0, 0.3333, 0.4276], ["C", 1.0, 0.5, 0.4142], ["C", 0.1667, 0.8333, 0.4142], ["C", 0.0, 0.0, 0.4142], ["C", 0.1667, 0.3333, 0.4142], ["C", 0.3333, 0.6667, 0.4142], ["C", 0.3333, 0.1667, 0.4142], ["C", 0.5, 0.5, 0.4142], ["C", 0.6667, 0.8333, 0.4142], ["C", 0.5, 1.0, 0.4142], ["C", 0.6667, 0.3333, 0.4142], ["C", 0.8333, 0.6667, 0.4142], ["C", 0.8333, 0.1667, 0.4142], ["Si", 1.0, 0.5, 0.3734], ["Si", 0.1667, 0.8333, 0.3734], ["Si", 0.0, 0.0, 0.3734], ["Si", 0.1667, 0.3333, 0.3734], ["Si", 0.3333, 0.6667, 0.3734], ["Si", 0.3333, 0.1667, 0.3734], ["Si", 0.5, 0.5, 0.3734], ["Si", 0.6667, 0.8333, 0.3734], ["Si", 0.5, 1.0, 0.3734], ["Si", 0.6667, 0.3333, 0.3734], ["Si", 0.8333, 0.6667, 0.3734], ["Si", 0.8333, 0.1667, 0.3734], ["C", 0.1667, 0.6667, 0.3598], ["C", 0.3333, 0.0, 0.3598], ["C", 0.1667, 0.1667, 0.3598], ["C", 0.3333, 0.5, 0.3598], ["C", 0.5, 0.8333, 0.3598], ["C", 0.5, 0.3333, 0.3598], ["C", 0.6667, 0.6667, 0.3598], ["C", 0.8333, 0.0, 0.3598], ["C", 0.6667, 0.1667, 0.3598], ["C", 0.8333, 0.5, 0.3598], ["C", 0.0, 0.8333, 0.3598], ["C", 0.0, 0.3333, 0.3598], ["H", 0.1667, 0.6667, 0.3367], ["H", 0.3333, 0.0, 0.3367], ["H", 0.1667, 0.1667, 0.3367], ["H", 0.3333, 0.5, 0.3367], ["H", 0.5, 0.8333, 0.3367], ["H", 0.5, 0.3333, 0.3367], ["H", 0.6667, 0.6667, 0.3367], ["H", 0.8333, 0.0, 0.3367], ["H", 0.6667, 0.1667, 0.3367], ["H", 0.8333, 0.5, 0.3367], ["H", 0.0, 0.8333, 0.3367], ["H", 0.0, 0.3333, 0.3367], ["Si", 0.9983, 0.496, 0.0004], ["Si", 0.1638, 0.8305, 0.0074], ["Si", 0.0015, 0.0031, 0.9978], ["Si", 0.1656, 0.3362, 0.0], ["Si", 0.3339, 0.6646, 0.0001], ["Si", 0.3359, 0.1659, 0.9995], ["Si", 0.502, 0.5085, 0.9999], ["Si", 0.6695, 0.8308, 0.0004], ["Si", 0.4948, 0.9983, 0.0001], ["Si", 0.6747, 0.3302, 0.9992], ["Si", 0.8188, 0.6516, 0.9991], ["Si", 0.8212, 0.1545, 0.0001], ["C", 0.1661, 0.665, 0.0143], ["C", 0.3299, 0.9982, 0.0149], ["C", 0.169, 0.1684, 0.0118], ["C", 0.3319, 0.4991, 0.0145], ["C", 0.4993, 0.8329, 0.0121], ["C", 0.5039, 0.3354, 0.0112], ["C", 0.6668, 0.6671, 0.0157], ["C", 0.8358, 0.9985, 0.0139], ["C", 0.6607, 0.1618, 0.0145], ["C", 0.8358, 0.4979, 0.014], ["C", 0.9941, 0.8294, 0.0106], ["C", 0.9937, 0.3268, 0.0132], ["Si", 0.1667, 0.6659, 0.0552], ["Si", 0.3335, 0.0002, 0.0554], ["Si", 0.1671, 0.1679, 0.0535], ["Si", 0.3336, 0.4999, 0.0544], ["Si", 0.5001, 0.833, 0.0537], ["Si", 0.501, 0.3343, 0.0531], ["Si", 0.6666, 0.6666, 0.0548], ["Si", 0.8344, 0.0003, 0.054], ["Si", 0.6657, 0.166, 0.0544], ["Si", 0.8334, 0.4992, 0.0542], ["Si", 0.9977, 0.8325, 0.0541], ["Si", 0.9979, 0.3314, 0.0539], ["C", 0.1667, 0.5, 0.0677], ["C", 0.3333, 0.8333, 0.0677], ["C", 0.1667, 1.0, 0.0677], ["C", 0.3333, 0.3333, 0.0677], ["C", 0.5, 0.6667, 0.0677], ["C", 0.5, 0.1667, 0.0677], ["C", 0.6667, 0.5, 0.0677], ["C", 0.8333, 0.8333, 0.0677], ["C", 0.6667, 1.0, 0.0677], ["C", 0.8333, 0.3333, 0.0677], ["C", 0.0, 0.6667, 0.0677], ["C", 0.0, 0.1667, 0.0677], ["Si", 0.1667, 0.5, 0.1085], ["Si", 0.3333, 0.8333, 0.1085], ["Si", 0.1667, 1.0, 0.1085], ["Si", 0.3333, 0.3333, 0.1085], ["Si", 0.5, 0.6667, 0.1085], ["Si", 0.5, 0.1667, 0.1085], ["Si", 0.6667, 0.5, 0.1085], ["Si", 0.8333, 0.8333, 0.1085], ["Si", 0.6667, 1.0, 0.1085], ["Si", 0.8333, 0.3333, 0.1085], ["Si", 0.0, 0.6667, 0.1085], ["Si", 0.0, 0.1667, 0.1085], ["C", 0.1667, 0.6667, 0.1221], ["C", 0.3333, 0.0, 0.1221], ["C", 0.1667, 0.1667, 0.1221], ["C", 0.3333, 0.5, 0.1221], ["C", 0.5, 0.8333, 0.1221], ["C", 0.5, 0.3333, 0.1221], ["C", 0.6667, 0.6667, 0.1221], ["C", 0.8333, 0.0, 0.1221], ["C", 0.6667, 0.1667, 0.1221], ["C", 0.8333, 0.5, 0.1221], ["C", 0.0, 0.8333, 0.1221], ["C", 0.0, 0.3333, 0.1221], ["Si", 0.1667, 0.6667, 0.1627], ["Si", 0.3333, 0.0, 0.1627], ["Si", 0.1667, 0.1667, 0.1627], ["Si", 0.3333, 0.5, 0.1627], ["Si", 0.5, 0.8333, 0.1627], ["Si", 0.5, 0.3333, 0.1627], ["Si", 0.6667, 0.6667, 0.1627], ["Si", 0.8333, 0.0, 0.1627], ["Si", 0.6667, 0.1667, 0.1627], ["Si", 0.8333, 0.5, 0.1627], ["Si", 0.0, 0.8333, 0.1627], ["Si", 0.0, 0.3333, 0.1627], ["C", 1.0, 0.5, 0.1762], ["C", 0.1667, 0.8333, 0.1762], ["C", 0.0, 0.0, 0.1762], ["C", 0.1667, 0.3333, 0.1762], ["C", 0.3333, 0.6667, 0.1762], ["C", 0.3333, 0.1667, 0.1762], ["C", 0.5, 0.5, 0.1762], ["C", 0.6667, 0.8333, 0.1762], ["C", 0.5, 1.0, 0.1762], ["C", 0.6667, 0.3333, 0.1762], ["C", 0.8333, 0.6667, 0.1762], ["C", 0.8333, 0.1667, 0.1762], ["Si", 1.0, 0.5, 0.217], ["Si", 0.1667, 0.8333, 0.217], ["Si", 0.0, 0.0, 0.217], ["Si", 0.1667, 0.3333, 0.217], ["Si", 0.3333, 0.6667, 0.217], ["Si", 0.3333, 0.1667, 0.217], ["Si", 0.5, 0.5, 0.217], ["Si", 0.6667, 0.8333, 0.217], ["Si", 0.5, 1.0, 0.217], ["Si", 0.6667, 0.3333, 0.217], ["Si", 0.8333, 0.6667, 0.217], ["Si", 0.8333, 0.1667, 0.217], ["C", 0.1667, 0.6667, 0.2305], ["C", 0.3333, 0.0, 0.2305], ["C", 0.1667, 0.1667, 0.2305], ["C", 0.3333, 0.5, 0.2305], ["C", 0.5, 0.8333, 0.2305], ["C", 0.5, 0.3333, 0.2305], ["C", 0.6667, 0.6667, 0.2305], ["C", 0.8333, 0.0, 0.2305], ["C", 0.6667, 0.1667, 0.2305], ["C", 0.8333, 0.5, 0.2305], ["C", 0.0, 0.8333, 0.2305], ["C", 0.0, 0.3333, 0.2305], ["H", 0.1667, 0.6667, 0.2536], ["H", 0.3333, 0.0, 0.2536], ["H", 0.1667, 0.1667, 0.2536], ["H", 0.3333, 0.5, 0.2536], ["H", 0.5, 0.8333, 0.2536], ["H", 0.5, 0.3333, 0.2536], ["H", 0.6667, 0.6667, 0.2536], ["H", 0.8333, 0.0, 0.2536], ["H", 0.6667, 0.1667, 0.2536], ["H", 0.8333, 0.5, 0.2536], ["H", 0.0, 0.8333, 0.2536], ["H", 0.0, 0.3333, 0.2536], ["B", 0.0374, 0.5429, 0.862], ["N", 0.8141, 0.5903, 0.763], ["O", 0.1675, 0.3766, 0.9653], ["O", 0.7801, 0.9805, 0.7528], ["B", 0.3468, 0.8224, 0.7414], ["B", 0.0815, 0.9139, 0.6385], ["O", 0.3797, 0.2723, 0.9126], ["N", 0.6834, 0.6276, 0.8059], ["B", 0.6087, 0.8109, 0.8335], ["O", 0.6425, 0.6574, 0.9231], ["B", 0.543, 0.5085, 0.8104], ["O", 0.935, 0.578, 0.8701], ["B", 0.167, 0.506, 0.9623], ["O", 0.5055, 0.371, 0.8014], ["O", 0.0208, 0.345, 0.6649], ["O", 0.7326, 0.2039, 0.9189], ["B", 0.9674, 0.6625, 0.7579], ["O", 0.6847, 0.4137, 0.71], ["O", 0.8906, 0.9856, 0.6968], ["N", 0.6932, 0.8289, 0.9641], ["B", 0.8787, 0.5613, 0.641], ["B", 0.4065, 0.0731, 0.9503], ["B", 0.8785, 0.1207, 0.7583], ["B", 0.5868, 0.2924, 0.8618], ["B", 0.4475, 0.0224, 0.7287], ["O", 0.3491, 0.9109, 0.8068], ["O", 0.2841, 0.752, 0.6674], ["N", 0.7185, 0.598, 0.8796], ["O", 0.0212, 0.0191, 0.963], ["O", 0.0276, 0.1849, 0.7572], ["O", 0.5121, 0.5587, 0.9667], ["O", 0.4256, 0.5104, 0.8236], ["N", 0.4968, 0.1586, 0.7146], ["N", 0.4238, 0.9586, 0.7573], ["O", 0.5095, 0.527, 0.6259], ["B", 0.461, 0.1443, 0.6838], ["O", 0.2338, 0.562, 0.8193], ["O", 0.4127, 0.0711, 0.9214], ["B", 0.1181, 0.3193, 0.7706], ["O", 0.2933, 0.6371, 0.9654], ["B", 0.352, 0.4991, 0.7427], ["O", 0.8716, 0.3726, 0.6976], ["N", 0.1923, 0.8904, 0.6257], ["N", 0.0402, 0.3581, 0.7923], ["N", 0.4734, 0.6729, 0.6671], ["O", 0.1157, 0.8566, 0.8232], ["B", 0.364, 0.7007, 0.6553], ["N", 0.4027, 0.5704, 0.7161], ["N", 0.3866, 0.8855, 0.7129], ["B", 0.7935, 0.4388, 0.6916], ["B", 0.1383, 0.0336, 0.6818], ["B", 0.5053, 0.2748, 0.7821], ["O", 0.651, 0.7878, 0.7049], ["O", 0.2585, 0.4152, 0.6767], ["N", 0.7186, 0.3306, 0.9628], ["O", 0.2525, 0.6827, 0.7477], ["O", 0.1203, 0.0286, 0.7109], ["B", 0.0971, 0.4446, 0.818], ["O", 0.4107, 0.7795, 0.888], ["B", 0.7356, 0.7228, 0.8651], ["B", 0.5975, 0.2997, 0.7281], ["N", 0.7727, 0.1119, 0.9642], ["B", 0.3373, 0.9625, 0.6392], ["N", 0.1328, 0.4977, 0.7084], ["N", 0.9684, 0.284, 0.8918], ["O", 0.7066, 0.9743, 0.6687], ["B", 0.7429, 0.216, 0.9484], ["O", 0.8285, 0.5321, 0.6684], ["B", 0.7912, 0.5282, 0.866], ["B", 0.764, 0.9717, 0.9512], ["B", 0.7466, 0.9118, 0.6899], ["O", 0.4673, 0.753, 0.8257], ["O", 0.9638, 0.5126, 0.6275], ["B", 0.7302, 0.9865, 0.6399], ["O", 0.9156, 0.8707, 0.7385], ["N", 0.7607, 0.6013, 0.9646], ["O", 0.8189, 0.2049, 0.7649], ["B", 0.422, 0.1765, 0.9023], ["B", 0.1317, 0.5939, 0.7312], ["N", 0.6119, 0.3259, 0.7589], ["B", 0.9214, 0.2995, 0.8626], ["B", 0.7547, 0.4394, 0.7693], ["N", 0.6276, 0.7737, 0.8651], ["O", 0.2122, 0.1619, 0.6677], ["O", 0.4057, 0.1349, 0.7881], ["O", 0.6811, 0.8594, 0.6244], ["B", 0.3434, 0.8762, 0.6844], ["O", 0.6945, 0.4596, 0.9213], ["N", 0.1781, 0.2989, 0.6304], ["O", 0.1712, 0.6215, 0.8745], ["B", 0.8134, 0.2122, 0.8959], ["B", 0.7914, 0.8589, 0.7503], ["B", 0.5176, 0.7666, 0.8799], ["O", 0.8532, 0.0016, 0.9275], ["N", 0.3623, 0.209, 0.6249], ["B", 0.8952, 0.3205, 0.7826], ["B", 0.7329, 0.6509, 0.7761], ["B", 0.6519, 0.6646, 0.9534], ["O", 0.3437, 0.1408, 0.9649], ["O", 0.6332, 0.3226, 0.6234], ["B", 0.7304, 0.4668, 0.9496], ["N", 0.1045, 0.1693, 0.9184], ["O", 0.0081, 0.9715, 0.6241], ["B", 0.7943, 0.7873, 0.8171], ["B", 0.0072, 0.4059, 0.6902], ["O", 0.7957, 0.1192, 0.6262], ["O", 0.2925, 0.8615, 0.8554], ["O", 0.0086, 0.5981, 0.7365], ["O", 0.0362, 0.5044, 0.9654], ["B", 0.5049, 0.2679, 0.6384], ["N", 0.4766, 0.191, 0.8745], ["B", 0.2508, 0.8772, 0.8278], ["N", 0.2636, 0.4092, 0.7613], ["O", 0.7726, 0.2011, 0.8666], ["B", 0.4578, 0.606, 0.6393], ["O", 0.5174, 0.267, 0.6674], ["O", 0.7247, 0.8778, 0.8171], ["N", 0.3511, 0.6425, 0.6266], ["O", 0.8397, 0.4093, 0.7876], ["O", 0.6862, 0.731, 0.7606], ["N", 0.0042, 0.4187, 0.8434], ["O", 0.0697, 0.7728, 0.7746], ["B", 0.3764, 0.6055, 0.822], ["B", 0.2561, 0.2731, 0.9116], ["O", 0.4649, 0.0016, 0.9654], ["B", 0.0334, 0.826, 0.7985], ["O", 0.8419, 0.7803, 0.8458], ["B", 0.3943, 0.0029, 0.7839], ["B", 0.6795, 0.5701, 0.9088], ["B", 0.2614, 0.4929, 0.7002], ["B", 0.2491, 0.2197, 0.6408], ["B", 0.2846, 0.7552, 0.8715], ["B", 0.5156, 0.6774, 0.6971], ["B", 0.9963, 0.0615, 0.9359], ["B", 0.9751, 0.9613, 0.7162], ["O", 0.8478, 0.6544, 0.6253], ["O", 0.0666, 0.9041, 0.6676], ["O", 0.9156, 0.8429, 0.7973], ["N", 0.3685, 0.005, 0.6698], ["O", 0.458, 0.9825, 0.6237], ["O", 0.2361, 0.3805, 0.8981], ["B", 0.0897, 0.2797, 0.9021], ["O", 0.7062, 0.3999, 0.8511], ["B", 0.1469, 0.3534, 0.6571]]}, "definitions": "The barrier for holes is the channel's valence edge less the insulator's, and that for electrons is the insulator's conduction edge less the channel's. By our own rule, the glass's valence edge passes over one filled level for every 20 anions, which in oxides usually puts it 0.2 to 0.7 eV under the highest, and with nitrogen can put it further. Its conduction edge passes over up to as many empty levels that are spread over fewer than ten atoms.", "run_times": ["r²SCAN and HSE06 on the channel's crystal (8 atoms): 8 s on 16 vCPUs (Intel Xeon).", "melt, quench and vibrations of the glass with PET-MAD, 6 runs (136 atoms): 3,403 to 3,578 s each on 4 vCPUs (AMD EPYC).", "r²SCAN relaxation of the glass in the DFT code, 6 runs (136 atoms): 225 to 454 s each on 16 vCPUs (AMD EPYC).", "levels of the glass in the DFT code, once with HSE06 and twice with dielectric-dependent PBE0, 6 runs (136 atoms): 219 to 426 s each on 16 vCPUs (AMD EPYC, Intel Xeon).", "melt and quench of the insulator on the channel with PET-MAD, 10 runs (312 atoms): 802 to 2,754 s each on 16 vCPUs (AMD EPYC, Intel Xeon).", "r²SCAN relaxation of the stack in the DFT code, 10 runs (408 atoms): 180 to 572 s each on 16 vCPUs (Intel Xeon)."]}